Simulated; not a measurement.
{"formula": "Mg2SiO4", "space_group": "Fd-3m", "property": "point defect", "of": {"defect": "P on Si's site"}, "method": {"name": "DD-RSH-CAM supercell at one k-point, with the atoms held where r²SCAN left them after a search in PBEsol, and corrected for its size", "program": "VASP 6.6.1, with our DFT code for the band gap and the permittivities, and pydefect 0.10.1 for the correction", "known_error": "Seventeen donors' levels were 0.19 eV from measured ones on average, but the six deeper than 0.1 eV were 0.4 off and the worst 1.7."}, "notes": ["Charges from +1 to −1 were calculated, in a supercell of 84 atoms whose images lie 9.9 Å apart. There, at one mean-value k-point, away from Γ, VASP relaxed eleven defect structures with PBEsol, and then, with r²SCAN, the best at each charge that the defect held. A relaxation stops, often at its first step in the second functional, once it is predicted to gain under 4 meV more in the first or 8 meV in the second, and that gain is counted. One that runs out of steps may have up to 50 meV left. The size correction (after Kumagai and Oba) uses a static permittivity of 7.5.", "VASP then ran DD-RSH-CAM on four of the defect's structures and on the perfect cell, with the atoms held. Those are the states that were stable in r²SCAN or might become so, and the hybrid hasn't tested any other charge. The valence-band top is the perfect cell's highest level, moved by r²SCAN's step from its k-point to the true top, and the gap of 9.2 eV is DD-RSH-CAM's by our DFT code. DD-RSH-CAM's share of exact exchange falls from 100% at short range to 34% at long range, which is the inverse of the crystal's electronic permittivity, and is half way between at 0.3 Å.", "Only the nearest neighbours are listed, so longer bonds may be left out.", "In our tests on nine oxides of Zn, Cd or main-group metals, DD-RSH-CAM's gap was always wider than the measured one, by 0.7 eV on average. So this gap may be too wide, and levels may lie nearer one edge or both than is given.", "The remaining notes are on the crystal's structure and ground state.", "A real form can lie above another if it is made at high pressure or temperature. DFT can also misrank two forms, as r²SCAN puts rutile above anatase, and hcp Co above bcc.", "The gap in r²SCAN is typically 20 to 30% too narrow, by our tests."], "caution": "Some of these results are doubtful; see the notes after them.", "structure": {"origin_choice": 2, "cell": {"a": 8.061}, "sites": [["Mg", "16c", 0, 0, 0], ["Si", "8b", 0.375, 0.375, 0.375], ["O", "32e", 0.2558, 0.2558, 0.2558]], "relaxed_in": "r²SCAN", "starting_structure": "a calculated one from the Materials Project"}, "values": {"host_band_gap_eV": 9.18, "stable_charges": [1, -1], "transition_levels": [{"charges": "+1/-1", "above_valence_band_eV": 7.81, "below_conduction_band_eV": 1.38}]}, "ground_state": {"method": "r²SCAN", "program": "our DFT code", "energy_above_hull_meV_per_atom": 55, "magnetic_order": "none"}, "notes_on_the_results": {"notes": ["As the Fermi level rises through the gap, the defect's charge goes from +1 to −1. (+1/−1) lies 7.81 eV above the valence-band top and 1.38 eV below the conduction-band bottom. It takes more than one electron at once (negative U), and there the charge 0 lies 0.90 eV higher.", "Counting from the valence-band top, the study from r²SCAN's energies, in HSE06's gap of 7.0 eV, has (+1/0) at 5.77 eV; (0/−1) unsettled at 6.69 eV. That puts (+1/0) 1.21 eV below HSE06's conduction-band bottom. That study's energy at a charge of 0 isn't plain r²SCAN's, whose self-interaction tends to spread a carrier. The trapped electron's energy is taken from its orbital, as calculated in the same structure without that carrier. Not all of that study's levels are settled.", "At a charge of +1, it has 4 O at 1.57 Å, where Si had 4 O at 1.66 Å. At a charge of −1, it has 3 O at 1.61 Å, where Si had 4 O at 1.66 Å (of which 1 O is now 3.00 Å away), and lies 1.0 Å off the site.", "At a charge of −1, DD-RSH-CAM leaves a force of 0.9 eV/Å, net of any in the perfect cell, on an atom, so that state might gain up to some tenths of an eV by relaxing. With self-interaction taken out, the study in r²SCAN traps an electron 1.21 eV from the conduction-band bottom, at a charge of 0. Methods can differ by half an eV or more on such a carrier, even on one structure.", "The remaining notes are on the crystal's structure and ground state.", "The crystal lies 55 meV per atom above another structure of this formula, a measured one (COD 9014297) in space group Pnma."]}, "run_times": {"this_property": ["Our DFT code, r²SCAN DFPT permittivity and Born charges with their ground state (14 atoms, 4×4×4 k-mesh, further k-points of its own for the field's response): 17 s on 4 vCPUs (Intel Xeon Platinum 8175M).", "Our DFT code, RPA@r²SCAN dielectric matrix at one q-point with its ground state (14 atoms, 4 k-points, 1,176 empty bands, 150 eV screening cutoff): 8 s on 16 vCPUs (AMD EPYC).", "Our DFT code, DD-RSH-CAM single point (14 atoms, 4×4×4 k-mesh): 12 s on 16 vCPUs (AMD EPYC).", "Our DFT code, DD-RSH-CAM's screened stand-in single point with band energies (14 atoms, 4×4×4 k-mesh, bands at 1 k-point): 18 s on 16 vCPUs (AMD EPYC).", "Our DFT code, r²SCAN single point (14 atoms, 4×4×4 k-mesh): 2 s on 4 vCPUs (AMD EPYC 9R45).", "Our DFT code, HSE06 single point with band energies (14 atoms, 4×4×4 k-mesh, bands at 1 k-point): 18 s on 16 vCPUs (AMD EPYC).", "Our DFT code, r²SCAN single point with band energies (14 atoms, 5×5×5 k-mesh, bands at 4 k-points): 6 s on 4 vCPUs (AMD EPYC).", "Our DFT code, r²SCAN DFPT Γ-point phonons, permittivity and Born charges with their ground state (14 atoms, 4×4×4 k-mesh, further k-points of its own for the field's response): 22 s on 4 vCPUs (AMD EPYC 9R45).", "pydefect, finite-size charge corrections, 17 runs: 2 to 3 s each on 4 vCPUs (AMD EPYC), summing to 40 s.", "Its runs, timed or not, include those on the perfect crystal, and the semilocal search for the defect's structures."]}}